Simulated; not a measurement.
{"material": "V on diamond(111)", "family": "contacts to diamond", "design": {"semiconductor": "diamond", "face": "(111)", "contact": "V", "termination": null}, "name": "V on diamond(111)", "semiconductor": "diamond", "semiconductor_face": "(111)", "contact": "V", "contact_structure": "bcc", "contact_space_group": "Im-3m", "spin": "none, so any magnetic order is left out", "terminating_element": null, "segregated_element": null, "method": "Periodic cells of alternating semiconductor and contact, each with two interfaces and its own orientation of the contact, which takes the strain. The learned potential PET-MAD chose each cell's endings and arrangement. Our DFT code then relaxed all but the semiconductor's middle in r²SCAN (PAW, 480 eV). A barrier joins r²SCAN's Fermi level to the bulk's HSE06 band edges through the electrostatic potential in that middle, with spin–orbit coupling in the valence edge. It and the interface energy are means of the cell's two interfaces. The interface energy is against the bulk semiconductor and the strained contact, whose strain energy is the learned potential's, at the chemical potentials given, which are in the middle of any range that is left free, and against the pure element for any added atoms. That with no reservoir has each cell at the potentials that favour it least, of those that the two crystals allow. A relaxation has settled once its forces are under 0.12 eV/Å and the next step promises under 0.03 eV, or once they are under 0.35 eV/Å and two steps have gained under 0.03 eV.", "check_against_measurements": {"summary": "This method failed its comparison with measurements on such contacts. Against published hole barriers of 38 contacts on bare or terminated diamond, it was 0.62 eV off (root mean square), and 0.31 eV too high on average. The difference between two contacts or terminations was 0.66 eV off, which ties with the 0.67 eV of predicting none. Compounds and interface energies are unchecked. That comparison came before terminated faces were made to keep their order, and a rerun of most of those cases was no better. The calculated gap is 5.30 eV, against a measured 5.47 (as quoted by Baumann and Nemanich, Journal of Applied Physics 83, 2072, 1998). So these values are this method's, and aren't known to be a real contact's.", "properties": {}}, "notes": ["every interface is clean and at 0 K; the search lets the outer 3 to 4 Å of each crystal mix, which for a reactive metal can take up most or all of the contact, as that may be only 11 Å thick", "the search is short and can miss the lowest arrangement, and the barriers have no image lowering or band bending", "the k-mesh is shifted to leave out the zone's centre, so states at a band's very edge aren't sampled; a negative barrier means that the Fermi level lies in the band, and its size is rough", "VASP supplied the band edges' small steps from the k-mesh to the true extrema, and the spin–orbit shift"], "caution": "Some of these results are doubtful; see the notes after them.", "electron_barrier_eV": 4.37, "hole_barrier_eV": 0.93, "hse06_band_gap_eV": 5.3, "interface_energy_J_per_m2": 1.69, "interface_energy_with_no_reservoir_J_per_m2": 1.69, "values_are": "means over the cells", "cells_without_a_result": 0, "barrier_standard_error_eV": 0.08, "barrier_standard_error_is": "from these cells' scatter", "chemical_potentials_against_the_elements_eV": {"C": 0.0, "V": 0.0}, "cells": [{"contact_face": "(211)", "contact_strains_percent": [3.4, -2.5], "area_angstrom2": 22.0, "formula": "C60V20", "electron_barrier_eV": 4.47, "hole_barrier_eV": 0.83, "interface_energy_J_per_m2": 1.64, "k_mesh": [6, 6, 1], "largest_force_eV_per_angstrom": 0.27, "relaxation_settled": true, "thickest_mixed_layer_angstrom": 0.0, "contact_atoms": 20, "contact_atoms_over_3.6_angstrom_from_the_semiconductors": 12, "structure_from_the_learned_potential": {"lattice_angstrom": [[5.035, 0.0, 0.0], [-2.518, 4.361, 0.0], [1.656, 0.378, 27.559]], "species": ["V", "V", "V", "V", "V", "V", "C", "C", "C", "C", "C", "C", "C", "C", "C", "C", "C", "C", "C", "C", "C", "C", "C", "C", "C", "C", "C", "C", "C", "C", "C", "C", "C", "C", "C", "C", "C", "C", "C", "C", "C", "C", "C", "C", "C", "C", "C", "C", "C", "C", "C", "C", "C", "C", "C", "C", "C", "C", "C", "C", "C", "C", "C", "C", "C", "C", "V", "V", "V", "V", "V", "V", "V", "V", "V", "V", "V", "V", "V", "V"], "cartesian_positions_angstrom": [[2.821, 0.752, -10.72], [1.562, 2.932, -10.72], [0.53, 0.354, -9.478], [-0.729, 2.534, -9.478], [3.156, 0.167, -8.31], [1.897, 2.348, -8.31], [-1.343, 3.603, -7.919], [-0.084, 1.422, -7.92], [-1.281, 3.634, -6.433], [-0.018, 1.451, -6.435], [1.26, 3.629, -6.422], [2.516, 1.447, -6.431], [-0.005, 4.36, -5.928], [1.256, 2.176, -5.929], [2.504, 4.357, -5.904], [3.762, 2.174, -5.898], [0.001, 4.361, -4.361], [1.259, 2.177, -4.364], [-1.259, 2.18, -4.358], [-0.002, 0.003, -4.362], [1.26, 0.727, -3.848], [-0.001, 2.905, -3.85], [3.775, 0.731, -3.85], [2.516, 2.902, -3.851], [1.259, 0.727, -2.313], [0.0, 2.907, -2.313], [3.777, 0.727, -2.313], [2.518, 2.907, -2.313], [2.518, 1.454, -1.799], [1.259, 3.634, -1.799], [0.0, 1.454, -1.799], [-1.259, 3.634, -1.799], [2.518, 1.454, -0.257], [1.259, 3.634, -0.257], [0.0, 1.454, -0.257], [-1.259, 3.634, -0.257], [-1.259, 2.18, 0.257], [-2.518, 4.361, 0.257], [1.259, 2.18, 0.257], [0.0, 4.361, 0.257], [-1.259, 2.18, 1.799], [-2.518, 4.361, 1.799], [1.259, 2.18, 1.799], [0.0, 4.361, 1.799], [0.0, 2.907, 2.313], [1.259, 0.727, 2.313], [2.518, 2.907, 2.313], [3.777, 0.727, 2.313], [0.0, 2.906, 3.857], [1.26, 0.726, 3.857], [2.514, 2.905, 3.856], [3.775, 0.723, 3.857], [0.001, 1.449, 4.368], [-1.261, 3.632, 4.369], [1.258, 3.634, 4.369], [2.518, 1.454, 4.367], [0.014, 1.454, 5.9], [-1.242, 3.636, 5.9], [1.266, 3.636, 5.932], [2.524, 1.456, 5.929], [1.257, 2.182, 6.422], [2.518, 0.003, 6.423], [-2.495, 4.357, 6.436], [-1.237, 2.178, 6.437], [-1.173, 2.209, 7.922], [0.086, 0.028, 7.922], [0.626, 3.457, 8.309], [1.885, 1.277, 8.309], [-0.531, 1.095, 9.478], [-1.79, 3.275, 9.478], [2.212, 0.698, 10.725], [0.953, 2.878, 10.725], [-0.093, 0.33, 11.938], [-1.352, 2.511, 11.938], [0.089, 4.374, 13.161], [1.348, 2.193, 13.161], [-2.214, 4.0, 14.402], [-0.956, 1.82, 14.402], [0.487, 3.68, 15.625], [1.746, 1.5, 15.625]]}, "structure_relaxed_in_r2scan": {"lattice_angstrom": [[5.035, 0.0, 0.0], [-2.518, 4.361, 0.0], [1.724, 0.271, 27.567]], "species": ["V", "V", "V", "V", "V", "V", "C", "C", "C", "C", "C", "C", "C", "C", "C", "C", "C", "C", "C", "C", "C", "C", "C", "C", "C", "C", "C", "C", "C", "C", "C", "C", "C", "C", "C", "C", "C", "C", "C", "C", "C", "C", "C", "C", "C", "C", "C", "C", "C", "C", "C", "C", "C", "C", "C", "C", "C", "C", "C", "C", "C", "C", "C", "C", "C", "C", "V", "V", "V", "V", "V", "V", "V", "V", "V", "V", "V", "V", "V", "V"], "cartesian_positions_angstrom": [[2.752, 0.853, -10.764], [1.494, 3.034, -10.765], [0.461, 0.471, -9.534], [-0.798, 2.652, -9.535], [3.123, 0.245, -8.337], [1.864, 2.426, -8.338], [-1.293, 3.55, -7.922], [-0.035, 1.37, -7.924], [-1.274, 3.632, -6.429], [-0.016, 1.445, -6.435], [1.258, 3.627, -6.43], [2.514, 1.445, -6.438], [-0.002, 4.358, -5.935], [1.254, 2.17, -5.933], [2.501, 4.35, -5.905], [3.758, 2.165, -5.909], [0.004, 4.357, -4.37], [1.259, 2.182, -4.364], [-1.262, 2.174, -4.367], [0.007, 0.004, -4.37], [1.266, 0.726, -3.857], [-0.005, 2.905, -3.86], [3.78, 0.719, -3.855], [2.519, 2.913, -3.856], [1.259, 0.727, -2.313], [0.0, 2.907, -2.313], [3.777, 0.727, -2.313], [2.518, 2.907, -2.313], [2.518, 1.454, -1.799], [1.259, 3.634, -1.799], [0.0, 1.454, -1.799], [-1.259, 3.634, -1.799], [2.518, 1.454, -0.257], [1.259, 3.634, -0.257], [0.0, 1.454, -0.257], [-1.259, 3.634, -0.257], [-1.259, 2.18, 0.257], [-2.518, 4.361, 0.257], [1.259, 2.18, 0.257], [0.0, 4.361, 0.257], [-1.259, 2.18, 1.799], [-2.518, 4.361, 1.799], [1.259, 2.18, 1.799], [0.0, 4.361, 1.799], [0.0, 2.907, 2.313], [1.259, 0.727, 2.313], [2.518, 2.907, 2.313], [3.777, 0.727, 2.313], [0.006, 2.907, 3.856], [1.262, 0.731, 3.855], [2.516, 2.902, 3.859], [3.774, 0.726, 3.858], [-0.001, 1.451, 4.367], [-1.258, 3.633, 4.357], [1.263, 3.635, 4.369], [2.52, 1.452, 4.372], [0.014, 1.464, 5.905], [-1.246, 3.648, 5.897], [1.259, 3.64, 5.935], [2.518, 1.458, 5.936], [1.254, 2.184, 6.436], [2.511, 0.004, 6.436], [-2.501, 4.366, 6.43], [-1.244, 2.189, 6.426], [-1.223, 2.264, 7.92], [0.036, 0.083, 7.922], [0.653, 3.389, 8.338], [1.912, 1.208, 8.338], [-0.463, 0.983, 9.533], [-1.721, 3.164, 9.533], [2.277, 0.607, 10.763], [1.019, 2.787, 10.763], [-0.023, 0.23, 11.975], [-1.282, 2.41, 11.975], [0.145, 4.291, 13.159], [1.404, 2.111, 13.159], [-2.21, 3.992, 14.404], [-0.951, 1.812, 14.404], [0.478, 3.689, 15.589], [1.737, 1.509, 15.589]]}}, {"contact_face": "(110)", "contact_strains_percent": [3.4, 1.3], "area_angstrom2": 32.9, "formula": "C108V35", "electron_barrier_eV": 4.53, "hole_barrier_eV": 0.77, "interface_energy_J_per_m2": 1.57, "k_mesh": [6, 4, 1], "largest_force_eV_per_angstrom": 0.32, "relaxation_settled": true, "thickest_mixed_layer_angstrom": 1.6, "contact_atoms": 35, "contact_atoms_over_3.6_angstrom_from_the_semiconductors": 13, "structure_from_the_learned_potential": {"lattice_angstrom": [[-5.035, 0.0, 0.0], [1.259, -6.541, 0.0], [2.978, -2.85, 33.184]], "species": ["V", "V", "V", "V", "V", "C", "V", "V", "V", "V", "V", "C", "C", "C", "C", "C", "C", "C", "C", "C", "C", "C", "C", "C", "C", "C", "C", "C", "C", "C", "C", "C", "C", "C", "C", "C", "C", "C", "C", "C", "C", "C", "C", "C", "C", "C", "C", "C", "C", "C", "C", "C", "C", "C", "C", "C", "C", "C", "C", "C", "C", "C", "C", "C", "C", "C", "C", "C", "C", "C", "C", "C", "C", "C", "C", "C", "C", "C", "C", "C", "C", "C", "C", "C", "C", "C", "C", "C", "C", "C", "C", "C", "C", "C", "C", "C", "C", "C", "C", "C", "C", "C", "C", "C", "C", "C", "C", "C", "C", "C", "C", "C", "C", "C", "C", "C", "C", "V", "V", "V", "V", "V", "C", "V", "V", "V", "V", "V", "V", "V", "V", "V", "V", "V", "V", "V", "V", "V", "V", "V", "V", "V", "V"], "cartesian_positions_angstrom": [[-3.718, -3.742, -13.672], [-0.896, -2.592, -13.506], [-3.11, -1.254, -13.473], [0.974, -6.458, -13.373], [-1.396, -5.232, -13.366], [-3.104, -5.014, -12.289], [-2.24, -3.363, -11.428], [-4.533, -1.974, -11.398], [-1.74, -0.806, -11.392], [0.183, -4.573, -11.245], [-2.628, -6.1, -10.728], [-2.864, -1.848, -10.005], [-1.121, -3.817, -9.991], [-3.61, -3.166, -9.962], [-0.269, -0.871, -9.926], [0.322, -6.119, -9.912], [-1.221, -3.654, -8.508], [-2.493, -5.815, -8.506], [-3.747, -3.58, -8.496], [-2.576, -1.5, -8.478], [-0.066, -1.382, -8.475], [0.026, -5.84, -8.452], [0.004, -2.873, -8.004], [-1.238, -5.106, -7.998], [-3.75, -5.076, -8.001], [-3.805, -0.709, -7.961], [-2.502, -2.915, -7.931], [-1.301, -0.728, -7.921], [-1.252, -5.085, -6.431], [-3.784, -0.718, -6.412], [0.005, -2.903, -6.438], [-3.762, -5.08, -6.439], [-1.283, -0.736, -6.402], [-2.509, -2.908, -6.407], [0.01, -4.362, -5.923], [-2.513, -4.359, -5.911], [1.248, -6.536, -5.909], [-3.781, -2.174, -5.907], [-1.263, -6.532, -5.892], [-1.252, -2.185, -5.896], [0.003, -4.364, -4.372], [-2.512, -4.359, -4.369], [1.256, -6.537, -4.369], [-3.775, -2.175, -4.369], [-1.256, -2.18, -4.362], [-1.262, -6.536, -4.356], [0.001, -1.45, -3.856], [0.002, -5.816, -3.852], [-2.517, -1.452, -3.851], [-2.522, -5.811, -3.853], [-3.777, -3.629, -3.859], [-1.253, -3.631, -3.852], [0.0, -1.454, -2.313], [0.0, -5.814, -2.313], [-2.518, -1.454, -2.313], [-2.518, -5.814, -2.313], [-3.777, -3.634, -2.313], [-1.259, -3.634, -2.313], [-3.777, -0.727, -1.799], [-3.777, -5.088, -1.799], [-1.259, -0.727, -1.799], [-1.259, -5.088, -1.799], [-2.518, -2.907, -1.799], [0.0, -2.907, -1.799], [-3.777, -0.727, -0.257], [-3.777, -5.088, -0.257], [-1.259, -0.727, -0.257], [-1.259, -5.088, -0.257], [-2.518, -2.907, -0.257], [0.0, -2.907, -0.257], [-2.518, 0.0, 0.257], [-2.518, -4.361, 0.257], [0.0, 0.0, 0.257], [0.0, -4.361, 0.257], [-1.259, -2.18, 0.257], [-3.777, -2.18, 0.257], [-2.518, 0.0, 1.799], [-2.518, -4.361, 1.799], [0.0, 0.0, 1.799], [0.0, -4.361, 1.799], [-1.259, -2.18, 1.799], [-3.777, -2.18, 1.799], [0.0, -5.814, 2.313], [-1.259, -3.634, 2.313], [-2.518, -5.814, 2.313], [-3.777, -3.634, 2.313], [0.0, -1.454, 2.313], [-2.518, -1.454, 2.313], [0.005, -5.818, 3.86], [-1.263, -3.629, 3.853], [-2.514, -5.817, 3.843], [-3.78, -3.638, 3.871], [0.005, -1.456, 3.859], [-2.508, -1.455, 3.846], [-3.753, -0.723, 4.352], [-1.267, -5.078, 4.355], [-1.249, -0.732, 4.37], [-2.523, -2.902, 4.38], [-0.011, -2.915, 4.382], [-3.77, -5.102, 4.385], [-3.732, -0.725, 5.868], [-1.268, -5.072, 5.874], [-1.233, -0.736, 5.917], [-0.024, -2.924, 5.947], [-2.54, -2.886, 5.946], [-3.774, -5.124, 5.95], [-3.802, -2.151, 6.402], [-4.966, -0.073, 6.422], [-1.203, -6.487, 6.424], [-1.283, -2.178, 6.447], [-0.022, -4.421, 6.449], [-2.552, -4.336, 6.457], [-4.097, -1.874, 7.864], [-4.768, -0.583, 7.875], [-0.166, -4.832, 7.916], [-2.658, -4.18, 7.942], [-0.912, -6.143, 7.954], [-1.154, -1.901, 8.672], [-3.958, -3.419, 9.197], [-3.288, -0.654, 9.339], [0.767, -6.025, 9.351], [-1.534, -4.635, 9.376], [-0.673, -2.982, 10.235], [-2.385, -2.762, 11.314], [0.28, -1.538, 11.32], [-1.927, -0.197, 11.422], [-2.881, -5.402, 11.454], [-0.062, -4.255, 11.621], [-1.568, -4.766, 13.527], [-3.285, -0.86, 13.474], [-3.775, -3.421, 13.509], [0.727, -6.11, 13.485], [-1.023, -2.163, 13.464], [-2.92, -5.421, 15.567], [-4.685, -1.503, 15.562], [-0.144, -4.104, 15.56], [-1.919, -0.196, 15.576], [-2.413, -2.797, 15.573], [0.763, -6.077, 17.609], [-1.041, -2.139, 17.67], [-1.529, -4.733, 17.649], [-3.322, -0.879, 17.629], [-3.813, -3.44, 17.66]]}, "structure_relaxed_in_r2scan": {"lattice_angstrom": [[-5.035, 0.0, 0.0], [1.259, -6.541, 0.0], [3.025, -2.842, 33.072]], "species": ["V", "V", "V", "V", "V", "C", "V", "V", "V", "V", "V", "C", "C", "C", "C", "C", "C", "C", "C", "C", "C", "C", "C", "C", "C", "C", "C", "C", "C", "C", "C", "C", "C", "C", "C", "C", "C", "C", "C", "C", "C", "C", "C", "C", "C", "C", "C", "C", "C", "C", "C", "C", "C", "C", "C", "C", "C", "C", "C", "C", "C", "C", "C", "C", "C", "C", "C", "C", "C", "C", "C", "C", "C", "C", "C", "C", "C", "C", "C", "C", "C", "C", "C", "C", "C", "C", "C", "C", "C", "C", "C", "C", "C", "C", "C", "C", "C", "C", "C", "C", "C", "C", "C", "C", "C", "C", "C", "C", "C", "C", "C", "C", "C", "C", "C", "C", "C", "V", "V", "V", "V", "V", "C", "V", "V", "V", "V", "V", "V", "V", "V", "V", "V", "V", "V", "V", "V", "V", "V", "V", "V", "V", "V"], "cartesian_positions_angstrom": [[-3.72, -3.735, -13.654], [-0.909, -2.574, -13.518], [-3.132, -1.246, -13.468], [0.938, -6.454, -13.388], [-1.404, -5.242, -13.383], [-3.099, -5.052, -12.285], [-2.279, -3.387, -11.448], [-4.552, -2.005, -11.408], [-1.747, -0.846, -11.383], [0.185, -4.595, -11.241], [-2.639, -6.107, -10.695], [-2.906, -1.881, -10.001], [-1.104, -3.834, -10.005], [-3.58, -3.213, -9.954], [-0.257, -0.897, -9.924], [0.331, -6.142, -9.906], [-1.219, -3.663, -8.519], [-2.501, -5.824, -8.518], [-3.752, -3.601, -8.486], [-2.587, -1.514, -8.483], [-0.068, -1.404, -8.468], [0.03, -5.849, -8.45], [0.002, -2.891, -8.0], [-1.242, -5.119, -8.008], [-3.748, -5.087, -7.996], [-3.809, -0.72, -7.973], [-2.502, -2.931, -7.933], [-1.31, -0.745, -7.923], [-1.252, -5.093, -6.433], [-3.784, -0.725, -6.425], [0.002, -2.902, -6.434], [-3.766, -5.09, -6.439], [-1.288, -0.738, -6.401], [-2.509, -2.921, -6.406], [0.01, -4.363, -5.927], [-2.516, -4.373, -5.91], [1.251, -6.547, -5.913], [-3.778, -2.178, -5.914], [-1.271, -6.541, -5.898], [-1.258, -2.188, -5.897], [-0.003, -4.364, -4.375], [-2.515, -4.36, -4.368], [1.254, -6.544, -4.368], [-3.779, -2.185, -4.371], [-1.262, -2.187, -4.36], [-1.272, -6.538, -4.36], [-0.003, -1.458, -3.855], [-0.005, -5.819, -3.857], [-2.523, -1.455, -3.854], [-2.526, -5.81, -3.852], [-3.781, -3.638, -3.859], [-1.257, -3.638, -3.852], [0.0, -1.454, -2.313], [0.0, -5.814, -2.313], [-2.518, -1.454, -2.313], [-2.518, -5.814, -2.313], [-3.777, -3.634, -2.313], [-1.259, -3.634, -2.313], [-3.777, -0.727, -1.799], [-3.777, -5.088, -1.799], [-1.259, -0.727, -1.799], [-1.259, -5.088, -1.799], [-2.518, -2.907, -1.799], [0.0, -2.907, -1.799], [-3.777, -0.727, -0.257], [-3.777, -5.088, -0.257], [-1.259, -0.727, -0.257], [-1.259, -5.088, -0.257], [-2.518, -2.907, -0.257], [0.0, -2.907, -0.257], [-2.518, 0.0, 0.257], [-2.518, -4.361, 0.257], [0.0, 0.0, 0.257], [0.0, -4.361, 0.257], [-1.259, -2.18, 0.257], [-3.777, -2.18, 0.257], [-2.518, 0.0, 1.799], [-2.518, -4.361, 1.799], [0.0, 0.0, 1.799], [0.0, -4.361, 1.799], [-1.259, -2.18, 1.799], [-3.777, -2.18, 1.799], [0.0, -5.814, 2.313], [-1.259, -3.634, 2.313], [-2.518, -5.814, 2.313], [-3.777, -3.634, 2.313], [0.0, -1.454, 2.313], [-2.518, -1.454, 2.313], [0.002, -5.81, 3.858], [-1.269, -3.631, 3.855], [-2.518, -5.809, 3.842], [-3.781, -3.636, 3.868], [0.005, -1.452, 3.86], [-2.507, -1.454, 3.85], [-3.751, -0.715, 4.351], [-1.272, -5.079, 4.357], [-1.251, -0.724, 4.37], [-2.527, -2.904, 4.379], [-0.013, -2.916, 4.376], [-3.773, -5.095, 4.38], [-3.724, -0.713, 5.871], [-1.276, -5.073, 5.88], [-1.227, -0.733, 5.919], [-0.026, -2.916, 5.938], [-2.538, -2.888, 5.95], [-3.778, -5.115, 5.944], [-3.805, -2.151, 6.394], [-4.966, -0.057, 6.415], [-1.191, -6.487, 6.431], [-1.279, -2.176, 6.453], [-0.025, -4.406, 6.428], [-2.557, -4.342, 6.461], [-4.107, -1.863, 7.85], [-4.777, -0.567, 7.867], [-0.194, -4.791, 7.898], [-2.672, -4.172, 7.948], [-0.868, -6.124, 7.945], [-1.137, -1.897, 8.636], [-3.962, -3.411, 9.184], [-3.289, -0.616, 9.327], [0.776, -6.0, 9.352], [-1.498, -4.618, 9.391], [-0.68, -2.953, 10.229], [-2.376, -2.763, 11.33], [0.315, -1.55, 11.333], [-1.91, -0.217, 11.416], [-2.872, -5.43, 11.465], [-0.061, -4.27, 11.601], [-1.544, -4.795, 13.518], [-3.267, -0.874, 13.444], [-3.772, -3.445, 13.509], [0.758, -6.125, 13.48], [-1.009, -2.181, 13.47], [-2.902, -5.422, 15.514], [-4.647, -1.49, 15.506], [-0.136, -4.095, 15.519], [-1.89, -0.206, 15.51], [-2.416, -2.813, 15.522], [0.781, -6.05, 17.507], [-1.013, -2.122, 17.556], [-1.522, -4.719, 17.547], [-3.287, -0.858, 17.516], [-3.791, -3.429, 17.582]]}}, {"contact_face": "(310)", "contact_strains_percent": [3.4, 0.7], "area_angstrom2": 43.9, "formula": "C123V42", "electron_barrier_eV": 4.33, "hole_barrier_eV": 0.97, "interface_energy_J_per_m2": 1.73, "rough_electron_barriers_at_the_semiconductors_upper_and_lower_faces_from_the_field_in_its_middle_eV": [4.1, 4.56], "k_mesh": [6, 4, 1], "largest_force_eV_per_angstrom": 0.299, "relaxation_settled": true, "thickest_mixed_layer_angstrom": 1.6, "contact_atoms": 42, "contact_atoms_over_3.6_angstrom_from_the_semiconductors": 17, "structure_from_the_learned_potential": {"lattice_angstrom": [[-5.035, 0.0, 0.0], [2.518, -8.722, 0.0], [0.605, 0.851, 29.156]], "species": ["V", "V", "V", "V", "V", "V", "V", "V", "V", "C", "C", "C", "V", "V", "V", "C", "C", "C", "V", "C", "C", "C", "C", "C", "C", "C", "C", "C", "C", "C", "C", "C", "C", "C", "C", "C", "C", "C", "C", "C", "C", "C", "C", "C", "C", "C", "C", "C", "C", "C", "C", "C", "C", "C", "C", "C", "C", "C", "C", "C", "C", "C", "C", "C", "C", "C", "C", "C", "C", "C", "C", "C", "C", "C", "C", "C", "C", "C", "C", "C", "C", "C", "C", "C", "C", "C", "C", "C", "C", "C", "C", "C", "C", "C", "C", "C", "C", "C", "C", "C", "C", "C", "C", "C", "C", "C", "C", "C", "C", "C", "C", "C", "C", "C", "C", "C", "C", "C", "C", "C", "C", "C", "C", "C", "C", "C", "C", "C", "C", "C", "C", "V", "V", "C", "C", "V", "V", "V", "C", "C", "C", "V", "V", "V", "V", "V", "V", "V", "V", "V", "V", "V", "V", "V", "V", "V", "V", "V", "V", "V", "V", "V", "V", "V", "V"], "cartesian_positions_angstrom": [[-3.745, -2.516, -11.697], [-2.066, -8.263, -11.674], [-2.844, -5.372, -11.595], [-2.409, -0.464, -10.949], [-1.564, -3.406, -10.792], [-0.575, -6.235, -10.741], [-0.098, -1.461, -9.898], [0.805, -4.142, -9.639], [1.722, -7.114, -9.637], [-1.623, -0.347, -9.188], [-0.88, -3.174, -8.888], [0.232, -5.955, -8.766], [-1.691, -5.195, -8.614], [-2.739, -2.125, -8.584], [-0.482, -7.852, -8.46], [1.293, -5.285, -8.043], [0.167, -2.667, -8.04], [-2.263, -7.112, -7.904], [-0.188, -0.253, -7.874], [1.238, -5.114, -6.5], [0.032, -2.864, -6.489], [-1.28, -5.086, -6.476], [-2.523, -2.884, -6.455], [-2.517, -7.238, -6.402], [-0.023, -7.298, -6.404], [-3.761, -0.724, -6.386], [-1.265, -0.727, -6.298], [-0.022, -4.353, -6.014], [-2.528, -4.357, -5.988], [-1.26, -2.187, -5.924], [1.227, -6.554, -5.944], [-3.757, -2.172, -5.912], [-2.526, 0.002, -5.889], [-1.246, -6.526, -5.899], [-2.501, -8.721, -5.836], [-0.001, -4.365, -4.401], [-2.523, -4.364, -4.39], [-1.252, -2.192, -4.36], [1.257, -6.545, -4.384], [-3.776, -2.186, -4.361], [-1.263, -6.532, -4.364], [-2.526, 0.002, -4.34], [-2.512, -8.714, -4.322], [0.005, -1.458, -3.849], [1.251, -7.992, -3.845], [0.0, -5.818, -3.868], [-2.518, -1.456, -3.853], [-1.255, -7.985, -3.834], [-2.525, -5.815, -3.861], [-3.78, -3.642, -3.872], [-1.258, -3.64, -3.875], [0.0, -1.454, -2.313], [1.259, -7.995, -2.313], [0.0, -5.814, -2.313], [-2.518, -1.454, -2.313], [-1.259, -7.995, -2.313], [-2.518, -5.814, -2.313], [-3.777, -3.634, -2.313], [-1.259, -3.634, -2.313], [-3.777, -0.727, -1.799], [-2.518, -7.268, -1.799], [1.259, -5.088, -1.799], [-1.259, -0.727, -1.799], [0.0, -7.268, -1.799], [-1.259, -5.088, -1.799], [-2.518, -2.907, -1.799], [0.0, -2.907, -1.799], [-3.777, -0.727, -0.257], [-2.518, -7.268, -0.257], [1.259, -5.088, -0.257], [-1.259, -0.727, -0.257], [0.0, -7.268, -0.257], [-1.259, -5.088, -0.257], [-2.518, -2.907, -0.257], [0.0, -2.907, -0.257], [-2.518, 0.0, 0.257], [-1.259, -6.541, 0.257], [-2.518, -4.361, 0.257], [0.0, 0.0, 0.257], [1.259, -6.541, 0.257], [0.0, -4.361, 0.257], [-1.259, -2.18, 0.257], [-3.777, -2.18, 0.257], [-2.518, 0.0, 1.799], [-1.259, -6.541, 1.799], [-2.518, -4.361, 1.799], [0.0, 0.0, 1.799], [1.259, -6.541, 1.799], [0.0, -4.361, 1.799], [-1.259, -2.18, 1.799], [-3.777, -2.18, 1.799], [1.259, -7.995, 2.313], [0.0, -5.814, 2.313], [-1.259, -3.634, 2.313], [-1.259, -7.995, 2.313], [-2.518, -5.814, 2.313], [-3.777, -3.634, 2.313], [0.0, -1.454, 2.313], [-2.518, -1.454, 2.313], [1.263, -8.004, 3.853], [0.004, -5.815, 3.845], [-1.261, -3.627, 3.864], [-1.248, -8.0, 3.864], [-2.508, -5.805, 3.845], [-3.782, -3.628, 3.86], [-0.002, -1.451, 3.874], [-2.521, -1.458, 3.86], [1.26, -5.087, 4.342], [-2.514, -7.26, 4.341], [-1.243, -5.084, 4.355], [0.014, -7.272, 4.368], [-0.003, -2.905, 4.383], [-2.528, -2.897, 4.38], [-1.275, -0.735, 4.383], [-3.768, -0.737, 4.394], [-2.513, -7.259, 5.864], [1.267, -5.086, 5.885], [0.002, -7.272, 5.922], [-1.244, -5.086, 5.924], [-0.018, -2.909, 5.952], [-2.525, -2.892, 5.966], [-1.278, -0.734, 5.98], [-3.774, -0.72, 5.988], [-2.496, -4.354, 6.327], [-0.016, -0.008, 6.361], [-1.243, -6.53, 6.394], [0.011, -4.367, 6.418], [1.262, -6.541, 6.428], [-1.263, -2.198, 6.488], [-0.002, -8.699, 6.498], [-3.82, -2.183, 6.522], [-2.271, -7.498, 7.882], [-3.52, -4.666, 7.973], [1.042, -6.618, 8.041], [-3.988, -2.221, 8.096], [-1.109, -2.592, 8.727], [0.342, -8.396, 8.784], [-0.624, -5.651, 8.775], [-2.958, -1.611, 8.932], [-2.088, -4.396, 9.312], [-1.31, -7.438, 9.504], [-4.608, -0.617, 9.7], [-3.691, -3.322, 9.951], [-2.966, -6.237, 9.961], [-2.229, -1.347, 10.916], [-1.34, -4.212, 11.109], [-0.508, -7.145, 11.214], [-0.005, -2.177, 11.8], [1.708, -8.077, 11.826], [0.874, -5.092, 11.912], [-3.609, -0.223, 12.789], [-1.958, -5.988, 12.864], [-2.768, -3.069, 12.776], [0.38, -6.87, 13.768], [-0.463, -3.958, 13.755], [-1.316, -1.048, 13.692], [-3.212, -4.815, 14.721], [-4.084, -1.93, 14.65], [-2.392, -7.737, 14.674], [-1.797, -2.79, 15.633], [-0.133, -8.606, 15.608], [-0.929, -5.69, 15.669], [-0.35, -0.766, 16.52], [1.365, -6.534, 16.59], [0.498, -3.66, 16.612]]}, "structure_relaxed_in_r2scan": {"lattice_angstrom": [[-5.035, 0.0, 0.0], [2.518, -8.722, 0.0], [0.776, 0.942, 29.079]], "species": ["V", "V", "V", "V", "V", "V", "V", "V", "V", "C", "C", "C", "V", "V", "V", "C", "C", "C", "V", "C", "C", "C", "C", "C", "C", "C", "C", "C", "C", "C", "C", "C", "C", "C", "C", "C", "C", "C", "C", "C", "C", "C", "C", "C", "C", "C", "C", "C", "C", "C", "C", "C", "C", "C", "C", "C", "C", "C", "C", "C", "C", "C", "C", "C", "C", "C", "C", "C", "C", "C", "C", "C", "C", "C", "C", "C", "C", "C", "C", "C", "C", "C", "C", "C", "C", "C", "C", "C", "C", "C", "C", "C", "C", "C", "C", "C", "C", "C", "C", "C", "C", "C", "C", "C", "C", "C", "C", "C", "C", "C", "C", "C", "C", "C", "C", "C", "C", "C", "C", "C", "C", "C", "C", "C", "C", "C", "C", "C", "C", "C", "C", "V", "V", "C", "C", "V", "V", "V", "C", "C", "C", "V", "V", "V", "V", "V", "V", "V", "V", "V", "V", "V", "V", "V", "V", "V", "V", "V", "V", "V", "V", "V", "V", "V", "V"], "cartesian_positions_angstrom": [[-3.778, -2.534, -11.743], [-2.105, -8.314, -11.701], [-2.85, -5.409, -11.646], [-2.47, -0.468, -10.945], [-1.587, -3.452, -10.796], [-0.59, -6.258, -10.744], [-0.189, -1.511, -9.899], [0.842, -4.169, -9.625], [1.725, -7.157, -9.647], [-1.67, -0.353, -9.166], [-0.886, -3.212, -8.904], [0.241, -6.018, -8.801], [-1.674, -5.225, -8.603], [-2.756, -2.145, -8.576], [-0.51, -7.821, -8.426], [1.255, -5.299, -8.054], [0.155, -2.71, -8.05], [-2.284, -7.145, -7.89], [-0.196, -0.316, -7.875], [1.247, -5.126, -6.505], [0.022, -2.878, -6.491], [-1.276, -5.096, -6.477], [-2.53, -2.872, -6.463], [-2.514, -7.242, -6.388], [-0.02, -7.294, -6.397], [-3.756, -0.726, -6.378], [-1.278, -0.724, -6.296], [-0.017, -4.362, -6.017], [-2.523, -4.355, -6.004], [-1.261, -2.184, -5.938], [1.236, -6.555, -5.929], [-3.772, -2.178, -5.914], [-2.525, 0.004, -5.878], [-1.25, -6.53, -5.888], [-2.517, -8.72, -5.84], [0.005, -4.362, -4.408], [-2.525, -4.358, -4.403], [-1.254, -2.195, -4.367], [1.252, -6.54, -4.366], [-3.782, -2.182, -4.362], [-1.256, -6.537, -4.357], [-2.525, -0.003, -4.333], [-2.509, -8.718, -4.321], [-0.0, -1.458, -3.849], [1.254, -7.998, -3.846], [-0.003, -5.808, -3.862], [-2.519, -1.463, -3.852], [-1.257, -7.992, -3.833], [-2.518, -5.808, -3.867], [-3.777, -3.636, -3.875], [-1.258, -3.642, -3.879], [0.0, -1.454, -2.313], [1.259, -7.995, -2.313], [0.0, -5.814, -2.313], [-2.518, -1.454, -2.313], [-1.259, -7.995, -2.313], [-2.518, -5.814, -2.313], [-3.777, -3.634, -2.313], [-1.259, -3.634, -2.313], [-3.777, -0.727, -1.799], [-2.518, -7.268, -1.799], [1.259, -5.088, -1.799], [-1.259, -0.727, -1.799], [0.0, -7.268, -1.799], [-1.259, -5.088, -1.799], [-2.518, -2.907, -1.799], [0.0, -2.907, -1.799], [-3.777, -0.727, -0.257], [-2.518, -7.268, -0.257], [1.259, -5.088, -0.257], [-1.259, -0.727, -0.257], [0.0, -7.268, -0.257], [-1.259, -5.088, -0.257], [-2.518, -2.907, -0.257], [0.0, -2.907, -0.257], [-2.518, 0.0, 0.257], [-1.259, -6.541, 0.257], [-2.518, -4.361, 0.257], [0.0, 0.0, 0.257], [1.259, -6.541, 0.257], [0.0, -4.361, 0.257], [-1.259, -2.18, 0.257], [-3.777, -2.18, 0.257], [-2.518, 0.0, 1.799], [-1.259, -6.541, 1.799], [-2.518, -4.361, 1.799], [0.0, 0.0, 1.799], [1.259, -6.541, 1.799], [0.0, -4.361, 1.799], [-1.259, -2.18, 1.799], [-3.777, -2.18, 1.799], [1.259, -7.995, 2.313], [0.0, -5.814, 2.313], [-1.259, -3.634, 2.313], [-1.259, -7.995, 2.313], [-2.518, -5.814, 2.313], [-3.777, -3.634, 2.313], [0.0, -1.454, 2.313], [-2.518, -1.454, 2.313], [1.248, -8.006, 3.854], [0.003, -5.821, 3.843], [-1.267, -3.626, 3.867], [-1.261, -7.998, 3.859], [-2.512, -5.812, 3.845], [-3.782, -3.624, 3.861], [-0.008, -1.453, 3.873], [-2.528, -1.458, 3.867], [1.256, -5.084, 4.331], [-2.526, -7.272, 4.332], [-1.244, -5.085, 4.346], [0.0, -7.272, 4.36], [-0.003, -2.903, 4.38], [-2.53, -2.897, 4.385], [-1.276, -0.737, 4.384], [-3.78, -0.733, 4.385], [-2.528, -7.27, 5.851], [1.255, -5.09, 5.876], [-0.013, -7.273, 5.91], [-1.25, -5.086, 5.914], [-0.014, -2.908, 5.957], [-2.513, -2.9, 5.97], [-1.293, -0.742, 5.986], [-3.781, -0.724, 5.976], [-2.495, -4.364, 6.317], [-0.031, -0.033, 6.362], [-1.25, -6.518, 6.367], [-0.004, -4.366, 6.42], [1.245, -6.546, 6.4], [-1.257, -2.203, 6.497], [-0.018, -8.693, 6.497], [-3.804, -2.185, 6.51], [-2.188, -7.546, 7.85], [-3.477, -4.611, 7.977], [1.135, -6.616, 8.005], [-3.943, -2.21, 8.11], [-1.03, -2.664, 8.708], [0.392, -8.396, 8.77], [-0.496, -5.675, 8.85], [-2.91, -1.62, 8.947], [-2.026, -4.422, 9.311], [-1.248, -7.446, 9.493], [-4.546, -0.608, 9.766], [-3.625, -3.339, 9.967], [-2.881, -6.261, 9.926], [-2.162, -1.366, 10.894], [-1.282, -4.254, 11.125], [-0.468, -7.189, 11.214], [0.058, -2.215, 11.838], [1.766, -8.087, 11.878], [0.921, -5.127, 11.936], [-3.531, -0.253, 12.786], [-1.87, -5.995, 12.877], [-2.697, -3.075, 12.785], [0.474, -6.876, 13.742], [-0.38, -3.947, 13.723], [-1.233, -1.049, 13.645], [-3.089, -4.798, 14.711], [-3.993, -1.913, 14.606], [-2.285, -7.713, 14.636], [-1.678, -2.77, 15.576], [-0.033, -8.563, 15.552], [-0.783, -5.647, 15.632], [-0.248, -0.731, 16.42], [1.497, -6.488, 16.524], [0.64, -3.601, 16.522]]}}, {"contact_face": "(310)", "contact_strains_percent": [3.4, 0.7], "area_angstrom2": 43.9, "formula": "C120V39", "electron_barrier_eV": 4.15, "hole_barrier_eV": 1.15, "interface_energy_J_per_m2": 1.84, "k_mesh": [6, 4, 1], "largest_force_eV_per_angstrom": 0.329, "relaxation_settled": true, "thickest_mixed_layer_angstrom": 1.3, "contact_atoms": 39, "contact_atoms_over_3.6_angstrom_from_the_semiconductors": 14, "structure_from_the_learned_potential": {"lattice_angstrom": [[-5.035, 0.0, 0.0], [2.518, -8.722, 0.0], [-1.632, -1.353, 27.723]], "species": ["V", "V", "V", "V", "V", "V", "V", "V", "V", "C", "V", "V", "V", "C", "C", "C", "C", "C", "C", "C", "C", "C", "C", "C", "C", "C", "C", "C", "C", "C", "C", "C", "C", "C", "C", "C", "C", "C", "C", "C", "C", "C", "C", "C", "C", "C", "C", "C", "C", "C", "C", "C", "C", "C", "C", "C", "C", "C", "C", "C", "C", "C", "C", "C", "C", "C", "C", "C", "C", "C", "C", "C", "C", "C", "C", "C", "C", "C", "C", "C", "C", "C", "C", "C", "C", "C", "C", "C", "C", "C", "C", "C", "C", "C", "C", "C", "C", "C", "C", "C", "C", "C", "C", "C", "C", "C", "C", "C", "C", "C", "C", "C", "C", "C", "C", "C", "C", "C", "C", "C", "C", "C", "C", "C", "C", "C", "C", "C", "C", "C", "V", "V", "V", "C", "V", "V", "V", "C", "V", "V", "V", "V", "V", "V", "V", "V", "V", "V", "V", "V", "V", "V", "V", "V", "V", "V", "V", "V", "V"], "cartesian_positions_angstrom": [[0.126, -4.95, -11.114], [0.928, -7.927, -11.056], [-0.703, -2.012, -10.98], [-2.121, -4.027, -10.34], [-3.006, -1.188, -10.108], [-1.289, -7.054, -10.117], [1.494, -6.156, -9.33], [-0.207, -0.313, -9.079], [0.585, -3.142, -8.857], [-2.794, -4.354, -8.545], [-0.927, -5.384, -8.381], [-0.006, -8.272, -8.195], [-1.741, -2.406, -8.116], [-3.646, -1.216, -8.069], [-2.33, -7.256, -8.059], [1.113, -4.885, -7.832], [-3.772, -0.792, -6.517], [-2.473, -7.266, -6.5], [-1.263, -0.733, -6.51], [-0.016, -2.92, -6.449], [0.011, -7.245, -6.391], [1.24, -5.049, -6.366], [-1.258, -5.082, -6.349], [-2.531, -2.926, -6.326], [-5.026, -0.021, -6.02], [-2.508, -0.023, -5.967], [1.275, -6.53, -5.944], [-1.259, -2.185, -5.931], [-3.785, -2.207, -5.914], [-1.249, -6.54, -5.902], [-2.516, -4.361, -5.878], [-0.02, -4.346, -5.86], [-5.033, -0.005, -4.404], [-2.517, -0.013, -4.382], [1.276, -6.537, -4.374], [-3.794, -2.175, -4.36], [-1.257, -6.548, -4.35], [-1.258, -2.176, -4.353], [0.002, -4.355, -4.331], [-2.518, -4.364, -4.334], [-0.004, -1.444, -3.86], [1.26, -7.991, -3.893], [0.005, -5.82, -3.843], [-2.52, -1.461, -3.86], [-1.257, -7.999, -3.862], [-2.513, -5.82, -3.84], [-3.777, -3.628, -3.834], [-1.257, -3.628, -3.836], [0.0, -1.454, -2.313], [1.259, -7.995, -2.313], [0.0, -5.814, -2.313], [-2.518, -1.454, -2.313], [-1.259, -7.995, -2.313], [-2.518, -5.814, -2.313], [-3.777, -3.634, -2.313], [-1.259, -3.634, -2.313], [-3.777, -0.727, -1.799], [-2.518, -7.268, -1.799], [1.259, -5.088, -1.799], [-1.259, -0.727, -1.799], [0.0, -7.268, -1.799], [-1.259, -5.088, -1.799], [-2.518, -2.907, -1.799], [0.0, -2.907, -1.799], [-3.777, -0.727, -0.257], [-2.518, -7.268, -0.257], [1.259, -5.088, -0.257], [-1.259, -0.727, -0.257], [0.0, -7.268, -0.257], [-1.259, -5.088, -0.257], [-2.518, -2.907, -0.257], [0.0, -2.907, -0.257], [-2.518, 0.0, 0.257], [-1.259, -6.541, 0.257], [-2.518, -4.361, 0.257], [0.0, 0.0, 0.257], [1.259, -6.541, 0.257], [0.0, -4.361, 0.257], [-1.259, -2.18, 0.257], [-3.777, -2.18, 0.257], [-2.518, 0.0, 1.799], [-1.259, -6.541, 1.799], [-2.518, -4.361, 1.799], [0.0, 0.0, 1.799], [1.259, -6.541, 1.799], [0.0, -4.361, 1.799], [-1.259, -2.18, 1.799], [-3.777, -2.18, 1.799], [1.259, -7.995, 2.313], [0.0, -5.814, 2.313], [-1.259, -3.634, 2.313], [-1.259, -7.995, 2.313], [-2.518, -5.814, 2.313], [-3.777, -3.634, 2.313], [0.0, -1.454, 2.313], [-2.518, -1.454, 2.313], [1.247, -7.993, 3.843], [-0.003, -5.807, 3.868], [-1.256, -3.644, 3.87], [-1.264, -7.994, 3.842], [-2.517, -5.812, 3.86], [-3.769, -3.636, 3.874], [-0.005, -1.458, 3.843], [-2.519, -1.46, 3.846], [-1.261, -0.736, 4.334], [-0.001, -2.917, 4.372], [-2.527, -7.264, 4.352], [-3.778, -0.732, 4.341], [1.262, -5.088, 4.377], [-0.016, -7.258, 4.369], [-1.251, -5.087, 4.38], [-2.502, -2.912, 4.378], [-1.238, -0.742, 5.876], [-3.774, -0.731, 5.879], [-2.539, -7.271, 5.899], [-0.015, -7.264, 5.936], [0.009, -2.904, 5.96], [1.264, -5.079, 5.958], [-1.26, -5.087, 5.966], [-2.494, -2.909, 5.998], [-5.032, -0.002, 6.348], [-2.507, -0.011, 6.356], [-3.761, -2.163, 6.379], [1.244, -6.555, 6.419], [-1.23, -2.163, 6.48], [0.009, -4.359, 6.481], [-1.314, -6.545, 6.465], [-2.502, -4.372, 6.473], [-2.411, -0.063, 7.826], [-1.599, -6.5, 8.013], [1.403, -5.25, 8.124], [0.348, -2.468, 8.181], [2.141, -8.18, 8.316], [-3.535, -0.525, 8.568], [-1.229, -4.59, 8.678], [-1.784, -1.547, 9.058], [-0.245, -7.397, 9.277], [0.434, -4.066, 9.487], [-2.426, -6.507, 10.12], [-2.888, -3.523, 10.186], [-4.129, -0.758, 10.387], [-0.407, -2.848, 10.927], [0.426, -5.562, 10.921], [1.191, -8.551, 11.098], [-2.678, -1.889, 12.052], [-1.84, -4.848, 11.974], [-1.047, -7.663, 12.019], [0.918, -3.938, 12.88], [1.706, -6.843, 12.921], [0.026, -1.033, 12.968], [-0.536, -5.96, 13.832], [-2.26, -0.182, 13.875], [-1.366, -3.089, 13.84], [-1.985, -8.022, 14.79], [-3.668, -2.25, 14.84], [-2.821, -5.101, 14.788], [-0.926, -1.355, 15.773], [-0.11, -4.228, 15.736], [0.775, -7.192, 15.694]]}, "structure_relaxed_in_r2scan": {"lattice_angstrom": [[-5.035, 0.0, 0.0], [2.518, -8.722, 0.0], [-1.705, -1.417, 27.617]], "species": ["V", "V", "V", "V", "V", "V", "V", "V", "V", "C", "V", "V", "V", "C", "C", "C", "C", "C", "C", "C", "C", "C", "C", "C", "C", "C", "C", "C", "C", "C", "C", "C", "C", "C", "C", "C", "C", "C", "C", "C", "C", "C", "C", "C", "C", "C", "C", "C", "C", "C", "C", "C", "C", "C", "C", "C", "C", "C", "C", "C", "C", "C", "C", "C", "C", "C", "C", "C", "C", "C", "C", "C", "C", "C", "C", "C", "C", "C", "C", "C", "C", "C", "C", "C", "C", "C", "C", "C", "C", "C", "C", "C", "C", "C", "C", "C", "C", "C", "C", "C", "C", "C", "C", "C", "C", "C", "C", "C", "C", "C", "C", "C", "C", "C", "C", "C", "C", "C", "C", "C", "C", "C", "C", "C", "C", "C", "C", "C", "C", "C", "V", "V", "V", "C", "V", "V", "V", "C", "V", "V", "V", "V", "V", "V", "V", "V", "V", "V", "V", "V", "V", "V", "V", "V", "V", "V", "V", "V", "V"], "cartesian_positions_angstrom": [[0.148, -4.922, -11.14], [0.954, -7.871, -11.052], [-0.704, -1.961, -10.949], [-2.091, -3.983, -10.324], [-2.989, -1.149, -10.11], [-1.262, -7.015, -10.154], [1.518, -6.13, -9.35], [-0.224, -0.254, -9.092], [0.599, -3.11, -8.872], [-2.787, -4.324, -8.551], [-0.92, -5.416, -8.356], [-0.072, -8.226, -8.217], [-1.736, -2.366, -8.102], [-3.63, -1.214, -8.08], [-2.229, -7.239, -8.092], [1.125, -4.866, -7.845], [-3.764, -0.802, -6.507], [-2.451, -7.259, -6.51], [-1.257, -0.716, -6.492], [-0.022, -2.928, -6.43], [0.017, -7.23, -6.415], [1.246, -5.05, -6.376], [-1.251, -5.077, -6.351], [-2.528, -2.927, -6.331], [-5.018, -0.017, -6.02], [-2.503, -0.004, -5.971], [1.288, -6.535, -5.966], [-1.26, -2.176, -5.934], [-3.786, -2.21, -5.915], [-1.235, -6.532, -5.903], [-2.506, -4.358, -5.882], [-0.017, -4.35, -5.863], [-5.03, 0.001, -4.411], [-2.514, -0.005, -4.391], [1.277, -6.537, -4.389], [-3.787, -2.177, -4.361], [-1.252, -6.552, -4.359], [-1.257, -2.17, -4.353], [0.003, -4.355, -4.34], [-2.518, -4.364, -4.344], [0.0, -1.441, -3.864], [1.264, -7.992, -3.885], [0.004, -5.819, -3.856], [-2.518, -1.448, -3.866], [-1.252, -8.006, -3.873], [-2.507, -5.82, -3.849], [-3.775, -3.63, -3.839], [-1.257, -3.634, -3.845], [0.0, -1.454, -2.313], [1.259, -7.995, -2.313], [0.0, -5.814, -2.313], [-2.518, -1.454, -2.313], [-1.259, -7.995, -2.313], [-2.518, -5.814, -2.313], [-3.777, -3.634, -2.313], [-1.259, -3.634, -2.313], [-3.777, -0.727, -1.799], [-2.518, -7.268, -1.799], [1.259, -5.088, -1.799], [-1.259, -0.727, -1.799], [0.0, -7.268, -1.799], [-1.259, -5.088, -1.799], [-2.518, -2.907, -1.799], [0.0, -2.907, -1.799], [-3.777, -0.727, -0.257], [-2.518, -7.268, -0.257], [1.259, -5.088, -0.257], [-1.259, -0.727, -0.257], [0.0, -7.268, -0.257], [-1.259, -5.088, -0.257], [-2.518, -2.907, -0.257], [0.0, -2.907, -0.257], [-2.518, 0.0, 0.257], [-1.259, -6.541, 0.257], [-2.518, -4.361, 0.257], [0.0, 0.0, 0.257], [1.259, -6.541, 0.257], [0.0, -4.361, 0.257], [-1.259, -2.18, 0.257], [-3.777, -2.18, 0.257], [-2.518, 0.0, 1.799], [-1.259, -6.541, 1.799], [-2.518, -4.361, 1.799], [0.0, 0.0, 1.799], [1.259, -6.541, 1.799], [0.0, -4.361, 1.799], [-1.259, -2.18, 1.799], [-3.777, -2.18, 1.799], [1.259, -7.995, 2.313], [0.0, -5.814, 2.313], [-1.259, -3.634, 2.313], [-1.259, -7.995, 2.313], [-2.518, -5.814, 2.313], [-3.777, -3.634, 2.313], [0.0, -1.454, 2.313], [-2.518, -1.454, 2.313], [1.25, -7.991, 3.852], [-0.004, -5.811, 3.869], [-1.258, -3.634, 3.871], [-1.263, -7.994, 3.851], [-2.516, -5.813, 3.863], [-3.77, -3.633, 3.88], [0.004, -1.458, 3.847], [-2.516, -1.462, 3.849], [-1.258, -0.736, 4.343], [0.002, -2.907, 4.368], [-2.527, -7.266, 4.35], [-3.773, -0.729, 4.348], [1.262, -5.088, 4.372], [-0.017, -7.26, 4.374], [-1.257, -5.086, 4.387], [-2.507, -2.907, 4.388], [-1.247, -0.736, 5.876], [-3.778, -0.735, 5.889], [-2.54, -7.277, 5.894], [-0.025, -7.264, 5.939], [0.01, -2.905, 5.958], [1.265, -5.091, 5.962], [-1.262, -5.088, 5.957], [-2.502, -2.905, 5.998], [-5.039, -0.014, 6.347], [-2.509, -0.013, 6.364], [-3.752, -2.164, 6.392], [1.234, -6.575, 6.423], [-1.239, -2.16, 6.456], [0.005, -4.358, 6.473], [-1.315, -6.545, 6.463], [-2.496, -4.356, 6.467], [-2.414, -0.068, 7.836], [-1.608, -6.445, 8.027], [1.414, -5.237, 8.132], [0.387, -2.393, 8.206], [2.123, -8.121, 8.276], [-3.541, -0.528, 8.567], [-1.265, -4.528, 8.639], [-1.77, -1.504, 9.098], [-0.268, -7.387, 9.269], [0.404, -4.036, 9.462], [-2.455, -6.486, 10.114], [-2.942, -3.508, 10.215], [-4.17, -0.738, 10.379], [-0.415, -2.825, 10.941], [0.401, -5.547, 10.893], [1.148, -8.511, 11.115], [-2.698, -1.842, 12.072], [-1.856, -4.821, 11.935], [-1.086, -7.656, 12.012], [0.907, -3.912, 12.855], [1.685, -6.804, 12.86], [-0.001, -1.026, 12.975], [-0.558, -5.925, 13.748], [-2.292, -0.19, 13.842], [-1.416, -3.081, 13.835], [-2.031, -8.03, 14.699], [-3.723, -2.242, 14.823], [-2.87, -5.1, 14.706], [-0.988, -1.378, 15.716], [-0.164, -4.236, 15.643], [0.72, -7.202, 15.577]]}}], "notes_on_the_results": {"notes": ["in 2 of its 4 cells the two crystals have mixed, so the interface isn't abrupt: the barrier there is that of the mixed layer found, and not of the contact's own crystal and face, and the interface energy includes the heat of that reaction, as far as this thin cell and short search let it go"]}, "run_times": ["structure search with the learned potential PET-MAD, 6 runs (80 to 193 atoms): 474 to 1,450 s each on 16 vCPUs (AMD EPYC, Intel Xeon).", "r²SCAN relaxation in our DFT code, 4 runs (80 to 165 atoms): 169 to 509 s each on 16 vCPUs (AMD EPYC, Intel Xeon).", "r²SCAN single point in our DFT code (80 atoms): 257 s on 16 vCPUs (Intel Xeon).", "r²SCAN single point in our DFT code, 3 runs (143 to 165 atoms): 141 to 167 s each on 16 vCPUs (AMD EPYC, Intel Xeon)."]}